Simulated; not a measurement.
{"formula": "Y2RuPdGa4", "space_group": "Amm2", "property": "Mössbauer parameters", "of": {"nucleus": "99Ru"}, "method": {"name": "r²SCAN", "program": "dft", "known_error": "In our tests its isomer shifts missed 11 measured ones by 0.06 mm/s on average, of a range of 1.9."}, "notes": ["The parameters are for atoms at rest. Velocities are for the γ ray of 89.4 keV. The coupling is eQVzz, for the excited level's tabulated quadrupole moment Q of +231 mb (Stone, IAEA, INDC(NDS)-0833, 2021).", "The isomer shift is against Ru metal, from the density at the nucleus by a straight line that is fitted to the measured shifts of 11 sites. Four of those are complex ions, which we calculated in salts of our own choice. We haven't compared this nucleus's calculated couplings with measured ones."], "structure": {"cell": {"a": 6.623, "b": 4.356, "c": 10.126}, "sites": [["Y", "2a", 0, 0, 0], ["Y", "2b", 0.5, 0, 0.1667], ["Ru", "2a", 0, 0, 0.2848], ["Pd", "2b", 0.5, 0, 0.8794], ["Ga", "4c", 0.1936, 0, 0.7135], ["Ga", "4c", 0.3047, 0, 0.4477]], "relaxed_in": "r²SCAN", "starting_structure": "a calculated one from the Open Quantum Materials Database"}, "values": {"sites": {"Ru": {"isomer_shift_mm_per_s": -0.33, "quadrupole_coupling_mm_per_s": -0.19, "Vzz_1e21_V_per_m2": -2.43, "asymmetry": 0.14, "Vzz_axis": "along b"}}}, "ground_state": {"method": "r²SCAN", "program": "dft", "energy_above_hull_meV_per_atom": 37, "magnetic_order": "none"}, "notes_on_the_results": {"notes": ["By Löwdin's projections, Ru's d orbitals hold 7.51 electrons, and dxy + dx²−y² − (dxz + dyz)/2 − dz² is +0.01, with z along the axis of Vzz. These counts move charge from anions to cations, so they compare only between sites with like neighbours, and to about 0.03 electron. A positive imbalance makes Vzz more positive, but uneven p orbitals, which aren't counted, often outweigh it."]}, "run_times": {"this_property": ["r²SCAN single point with electric field gradients, 2 runs (8 atoms): 20 s (1,350 k-points) and 36 s (2,688 k-points) on 16 vCPUs (AMD EPYC).", "r²SCAN single point (8 atoms, 600 k-points): 44 s on 4 vCPUs (AMD EPYC).", "Together these used 18 vCPU-minutes."]}}